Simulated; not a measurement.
{"formula": "Mn2FeMoO6", "space_group": "P1", "property": "orbital make-up of the electronic states", "method": {"name": "r²SCAN+U (U = 1.7 eV on Mn, 2.5 eV on Fe and 2.7 eV on Mo), with Löwdin's projections of the states", "program": "our DFT code", "known_error": "In our tests on eleven compounds of Cr to Ni, VASP's U, which acts on other orbitals than our DFT code's, gave the d states 1 to 9 points more of the valence edge, in one made the lowest empty state another band's, and moved the d states' centre up by up to 0.4 eV and the anion's p down by up to 0.6 in the five where those were compared, while another choice of orbitals often changes a share by 10 to 60% of itself."}, "notes": ["Our DFT code projects the states on free atoms' orbitals, made orthogonal by Löwdin's method, and our own script averages over energy, so counts and shares are approximate.", "A shell's centre is the mean energy of the middle 80% of its filled states, over all its element's atoms, and its marks are the means around their 10% and 90% points. Its count includes its share of the bonds, so a formally empty shell has one too.", "What a shell has below the lowest energy that is counted, as in the 2s bands of N, O and F, is left out, so its count can be short.", "Energies are from the valence-band top, and states are counted down to −12 eV. A shell may have gaps between its marks, so its centre is a mean and needn't be a level. Weight in a distant band can pull a mark far out, and the centre too.", "The U lowers the filled states of the shell that it acts on and raises the empty ones, so these figures depend on its size.", "The shares of the highest filled and the lowest empty state are means over any states that are degenerate with them. Those within 0.3 eV can differ, since a flatter band nearby can outweigh that state.", "The rest of the states lies in shells that aren't named, such as most elements' outer s, or in no orbital, as between the atoms. Most metals' empty p shells aren't projected on, so their neighbours' counts and shares take in part of that weight.", "The remaining notes are on the crystal's structure and ground state.", "The gap in r²SCAN+U may be too narrow, but a U on Mo or W can also open a gap in a crystal that is really a metal.", "r²SCAN+U can choose the wrong magnetic order, or give one to a crystal that really has none.", "With a U, an order of the d orbitals can distort a crystal far more than it really does."], "caution": "The crystal's structure or ground state is in some doubt; see the notes after the results.", "structure": {"cell": {"a": 5.227, "b": 5.237, "c": 5.523, "alpha": 90.73, "beta": 118.04, "gamma": 119.35}, "sites": [["Mn", "1a", 0, 0, 0], ["Mn", "1a", 0.001, 0.4873, 0.5046], ["Fe", "1a", 0.4539, 0.2217, 0.6693], ["Mo", "1a", 0.4357, 0.7104, 0.1523], ["O", "1a", 0.2652, 0.3296, 0.8562], ["O", "1a", 0.2646, 0.428, 0.35], ["O", "1a", 0.5112, 0.071, 0.3602], ["O", "1a", 0.5166, 0.9303, 0.8625], ["O", "1a", 0.8862, 0.8158, 0.3556], ["O", "1a", 0.9313, 0.5858, 0.8676]], "relaxed_in": "r²SCAN+U (U = 1.7 eV on Mn, 2.5 eV on Fe and 2.7 eV on Mo)", "starting_structure": "a calculated one from the Open Quantum Materials Database"}, "values": {"filled_shells": {"Mn 3d": {"electrons_per_atom": 5.2, "centre_eV": -2.74, "lower_mark_eV": -5.4, "upper_mark_eV": -0.7}, "Fe 3d": {"electrons_per_atom": 5.7, "centre_eV": -6.68, "lower_mark_eV": -8.0, "upper_mark_eV": -2.7}, "Mo 4d": {"electrons_per_atom": 3.5, "centre_eV": -5.04, "lower_mark_eV": -7.1, "upper_mark_eV": -0.7}, "O 2p": {"electrons_per_atom": 5.1, "centre_eV": -4.21, "lower_mark_eV": -6.7, "upper_mark_eV": -1.7}}, "shares_within_0.3_eV_of_the_valence_band_top_percent": {"O 2p": 42, "Mo 4d": 31, "Mn 3d": 18, "Fe 3d": 5, "the rest": 5}, "shares_within_0.3_eV_of_the_conduction_band_bottom_percent": {"Mo 4d": 45, "Fe 3d": 33, "O 2p": 15, "Mn 3d": 3, "the rest": 4}, "shares_of_the_highest_filled_state_percent": {"O 2p": 44, "Mo 4d": 28, "Mn 3d": 21, "Fe 3d": 2, "the rest": 5}, "shares_of_the_lowest_empty_state_percent": {"Mo 4d": 47, "Fe 3d": 34, "O 2p": 13, "Mn 3d": 2, "the rest": 4}, "other_spins_edge_below_the_valence_band_top_eV": 0.47, "other_spins_edge_above_the_conduction_band_bottom_eV": 0.87, "top_and_bottom_have_opposite_spins": false}, "ground_state": {"method": "r²SCAN+U", "program": "our DFT code", "energy_above_hull_meV_per_atom": 68, "magnetic_order": "ferrimagnetic"}, "notes_on_the_results": {"notes": ["The remaining notes are on the crystal's structure and ground state.", "The crystal's relaxation began in space group R3 with 10 atoms in the primitive cell, and didn't keep that symmetry.", "In rougher runs, whose k-points may differ, another magnetic order has nearly the lowest one's energy, and a gap in r²SCAN+U that is about 0.4 eV wider.", "The electrons with a U may settle in several states, and this is the lowest that a search found in this cell."]}, "run_times": {"this_property": ["Our DFT code, r²SCAN+U single point with density of states (10 atoms, 392 k-points, 2,340-point k-mesh for the density of states, spin-polarised): 1.9 min on 16 vCPUs (AMD EPYC)."]}}